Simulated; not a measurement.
{"formula": "AgIn2", "space_group": "I4/mcm", "property": "Bader charges", "method": {"name": "r²SCAN, with Bader's analysis of the density", "program": "our DFT code", "known_error": "In our tests on over 100 crystals, our DFT code's and VASP's mean charges of an element differed by 0.01 e in the median, and by about 0.3 e at most, in perchlorates, where our DFT code's match a calculation with all the electrons."}, "notes": ["A Bader charge is not an oxidation state: in a salt it's usually smaller, and in an alloy it also counts how the atoms share the space.", "Our own script averages the atoms' charges, and gives any maximum of the density on a bond between two like atoms of a non-metal or metalloid to those atoms.", "Electrons between the atoms, as in an electride, count as an atom's unless the density has a maximum there.", "The remaining notes are on the crystal's structure and ground state.", "A real form can lie above another if it is made at high pressure or temperature. DFT can also misrank two forms, as r²SCAN puts rutile above anatase, and hcp Co above bcc."], "structure": {"cell": {"a": 6.896, "c": 5.656}, "sites": [["Ag", "4a", 0, 0, 0.25], ["In", "8h", 0.1548, 0.6548, 0]], "relaxed_in": "r²SCAN", "starting_structure": "a measured one from the Crystallography Open Database"}, "values": {"mean_charges_e": {"Ag": -0.42, "In": 0.21}, "mean_basin_volumes_Å3": {"Ag": 20.2, "In": 23.5}}, "ground_state": {"method": "r²SCAN", "program": "our DFT code", "energy_above_hull_meV_per_atom": 19, "magnetic_order": "none"}, "notes_on_the_results": {"notes": ["The remaining notes are on the crystal's structure and ground state.", "The crystal lies 19 meV per atom above another structure of this formula, one built by analogy with a form of AuIn₂, in space group Fm-3m."]}, "run_times": {"this_property": ["Our DFT code, r²SCAN single point with Bader charges (6 atoms, 9×9×9 k-mesh): 21 s on 4 vCPUs (AMD EPYC)."]}}